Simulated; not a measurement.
{"material": "amorphous B₇₈H₂₂ at 1.967 g/cm³", "family": "covalent amorphous films", "design": {"base": "B", "second": "H", "second_percent": 22, "third": null, "third_percent": 0, "fourth": null, "fourth_percent": 0, "packing": 90}, "nominal_atomic_percent": {"B": 78.0, "H": 22.0}, "method": "One cell of this glass, which learned potentials quenched from the melt and DFT then relaxed. One cell's values scatter about the glass's. Springs hindered gas molecules from forming while it was hot, and where there is Si they also hinder any O from bonding to C or H. The density is an input. So fast a quench leaves far more dangling bonds than a real film has, and the composition may really crystallise or unmix. VASP then calculated the cells in r²SCAN+rVV10 at one k-point, without spin. A cell counts as relaxed if no force is over 0.15 eV/Å. A learned potential proposes how the ions follow a strain or a field, and directions in which it slides are pinned. That can leave one cell's modulus a fifth too high. The moduli are Voigt's averages, an upper bound. Neighbours are counted within 0.4 Å of the sum of their covalent radii but not across four-membered rings, and their means are over the atoms other than hydrogen. The mean bond length averages each kind of bond's median, and leaves out bonds to hydrogen. The formation energy is from the elements' crystals and molecules, whose runs had their own cutoff and k-meshes, with no correction. The electrons' responses are plain r²SCAN's. The spectrum is of independent electrons on a finer mesh, with the empty bands raised by HSE06's shift. The index is at 633 nm, from ε∞ in a finite field, with that spectrum's dispersion. A defect's absorption can pull a cell's index below √ε∞.", "check_against_measurements": {"summary": "Against measurements on deposited films, at their measured densities, this method's mean error, and its root-mean-square error in a change, were: Young's modulus 15% high and 31% (9 cases, and 4 with no value); index 31% high and 76% (10 cases, and 7 with no value); dielectric constant κ 4% low and 23% (13 cases, and 1 with no value). Over amorphous materials of all sorts, they were 1% high and 2% for 50 bond lengths, and 1% high and 13% for 53 coordination numbers. The index did no better than predicting no change. No formation energy or thermal conductivity was compared.", "properties": {"Young's modulus": {"bar": "missed, with an error in a change of 31%, against a bar of 22% and 143% for predicting no change", "least_change_taken_as_resolved": "37%"}, "dielectric constant κ": {"bar": "missed, with an error in a change of 23%, against a bar of 15% and 40% for predicting no change", "least_change_taken_as_resolved": "27%"}, "mean bond length": {"bar": "missed, with an error in a change of 2.7% among films, against a bar of 2% and 22% for predicting no change", "least_change_taken_as_resolved": "4%"}, "mean coordination number": {"bar": "missed, with an error in a change of 13% (15% among films), against a bar of 10% and 69% for predicting no change", "least_change_taken_as_resolved": "17%"}}, "failed": {"refractive index": "an error in a change of 76%, against a bar of 3.5% and 18% for predicting no change"}}, "caution": "Some of these results are doubtful; see the notes after them.", "atoms_in_the_cell": {"B": 92, "H": 26}, "density_g_per_cm3": 1.967, "youngs_modulus_gpa": 219.786, "mean_coordination": 6.12, "mean_bond_length_angstrom": 1.795, "formation_energy_ev_per_atom": 0.129, "pressure_gpa": -1.341, "bulk_modulus_gpa": 112.857, "shear_modulus_gpa": 93.492, "failures": [], "structure_from_the_learned_potential": {"cubic_cell_side_angstrom": 9.516, "positions_angstrom": {"B": [[5.634, 7.675, 0.409], [0.13, 2.022, 3.784], [3.749, 5.304, 4.082], [2.117, 3.777, 7.083], [1.258, 5.007, 1.125], [8.125, 6.225, 5.196], [0.091, 6.783, 2.687], [6.374, 6.703, 4.607], [8.264, 1.142, 1.788], [8.969, 5.399, 3.694], [4.312, 2.248, 2.19], [9.241, 4.699, 0.253], [3.42, 8.338, 3.676], [7.133, 1.371, 7.253], [8.082, 4.321, 2.47], [6.995, 9.186, 7.299], [7.41, 2.235, 5.802], [0.913, 8.217, 6.419], [6.242, 0.672, 0.443], [1.227, 1.493, 5.256], [5.766, 0.625, 8.109], [9.094, 2.188, 0.65], [1.664, 1.253, 3.355], [0.031, 3.762, 3.293], [4.312, 8.294, 1.923], [0.219, 3.575, 1.552], [5.117, 2.975, 3.706], [0.21, 8.214, 3.656], [9.227, 8.839, 9.298], [8.247, 2.181, 8.541], [0.171, 1.116, 8.854], [6.626, 2.174, 4.125], [6.244, 8.665, 8.789], [8.055, 1.157, 3.45], [8.498, 9.029, 1.371], [1.913, 5.57, 6.933], [8.191, 2.625, 4.386], [3.401, 6.999, 4.739], [6.655, 8.294, 3.722], [4.819, 5.922, 6.973], [5.236, 6.707, 1.763], [7.719, 5.063, 0.927], [6.775, 3.637, 1.492], [8.638, 0.263, 7.679], [1.879, 5.958, 4.991], [8.881, 1.243, 5.138], [5.201, 3.8, 2.176], [3.312, 9.244, 0.841], [1.977, 0.017, 6.165], [3.619, 3.2, 6.461], [2.395, 7.206, 6.173], [3.319, 1.477, 0.953], [8.071, 6.097, 2.322], [3.578, 4.712, 7.454], [5.579, 5.023, 0.965], [1.677, 9.025, 3.24], [4.932, 0.557, 1.569], [4.235, 5.33, 2.282], [7.414, 8.19, 0.386], [7.377, 7.969, 5.276], [4.743, 4.484, 5.889], [2.12, 2.993, 5.537], [5.202, 9.065, 3.242], [6.622, 3.803, 3.316], [8.234, 8.026, 2.657], [0.416, 6.635, 4.41], [3.682, 3.493, 4.736], [2.543, 2.293, 2.309], [3.277, 6.509, 7.571], [3.537, 1.876, 3.807], [4.25, 0.36, 4.485], [6.466, 2.081, 8.718], [1.824, 0.489, 1.685], [1.553, 6.707, 1.826], [4.885, 6.205, 5.238], [2.157, 4.289, 4.216], [9.131, 7.952, 5.276], [7.321, 2.192, 0.7], [1.233, 4.459, 5.742], [2.538, 0.332, 4.532], [6.83, 6.599, 1.125], [7.895, 8.165, 8.277], [0.225, 0.255, 6.329], [7.202, 5.428, 3.78], [2.677, 5.253, 1.696], [1.695, 3.831, 2.5], [5.195, 1.242, 3.345], [2.527, 8.18, 1.999], [0.258, 0.572, 0.967], [4.108, 7.338, 6.313], [8.236, 9.034, 4.197], [6.647, 6.835, 2.879]], "H": [[5.818, 5.935, 7.618], [4.743, 0.376, 5.556], [4.176, 2.27, 6.925], [5.83, 4.016, 5.973], [8.148, 5.641, 6.225], [8.619, 3.135, 7.94], [0.697, 7.695, 7.445], [0.07, 4.335, 5.829], [0.031, 4.753, 8.64], [8.122, 7.087, 7.849], [3.14, 6.933, 8.67], [5.763, 3.031, 8.599], [6.669, 8.538, 6.212], [2.701, 0.317, 7.059], [5.187, 4.843, 9.393], [3.285, 1.979, 9.393], [3.835, 4.356, 8.559], [1.21, 1.375, 8.361], [7.569, 3.366, 6.227], [4.597, 8.375, 6.556], [1.57, 3.284, 8.003], [0.577, 8.014, 9.22], [3.263, 8.968, 9.207], [2.369, 4.795, 0.419], [4.632, 0.68, 7.793], [1.007, 5.812, 7.659]]}}, "structure_relaxed_by_dft": {"cubic_cell_side_angstrom": 9.516, "positions_angstrom": {"B": [[5.61, 7.664, 0.459], [9.478, 2.002, 3.586], [3.795, 5.275, 4.05], [2.12, 3.786, 7.07], [1.265, 5.052, 1.137], [8.128, 6.236, 5.208], [0.054, 6.83, 2.66], [6.386, 6.683, 4.632], [8.609, 1.407, 1.91], [8.961, 5.42, 3.703], [4.313, 2.26, 2.205], [9.184, 4.686, 0.218], [3.469, 8.296, 3.651], [7.099, 1.326, 7.283], [8.059, 4.334, 2.483], [7.028, 9.142, 7.321], [7.31, 1.922, 5.742], [0.926, 8.179, 6.443], [6.231, 0.576, 0.427], [1.234, 1.468, 5.191], [5.749, 0.57, 8.146], [9.175, 2.293, 0.55], [1.626, 1.256, 3.376], [9.505, 3.806, 3.246], [4.3, 8.287, 1.899], [0.256, 3.678, 1.54], [5.073, 2.965, 3.699], [0.178, 8.258, 3.632], [9.195, 8.966, 9.345], [8.267, 2.187, 8.465], [0.192, 1.161, 8.822], [6.567, 2.127, 4.086], [6.232, 8.605, 8.795], [7.889, 1.153, 3.431], [8.286, 9.325, 1.436], [1.911, 5.575, 6.966], [8.131, 2.66, 4.537], [3.429, 6.977, 4.749], [6.608, 8.311, 3.78], [4.835, 5.851, 6.979], [5.241, 6.705, 1.792], [7.672, 5.074, 0.958], [6.762, 3.612, 1.544], [8.658, 0.239, 7.677], [1.857, 6.01, 5.007], [8.823, 1.125, 5.043], [5.161, 3.797, 2.175], [3.37, 9.275, 0.846], [1.997, 9.467, 6.163], [3.606, 3.181, 6.474], [2.467, 7.181, 6.202], [3.233, 1.481, 0.956], [8.056, 6.11, 2.339], [3.595, 4.663, 7.51], [5.638, 5.019, 0.973], [1.653, 9.05, 3.181], [4.948, 0.52, 1.581], [4.269, 5.348, 2.255], [7.411, 8.218, 0.429], [7.358, 7.95, 5.323], [4.79, 4.419, 5.903], [2.096, 2.987, 5.534], [5.159, 9.059, 3.3], [6.59, 3.812, 3.324], [8.153, 8.139, 2.668], [0.409, 6.689, 4.4], [3.695, 3.512, 4.752], [2.545, 2.335, 2.303], [3.32, 6.464, 7.581], [3.479, 1.921, 3.804], [4.208, 0.324, 4.487], [6.496, 2.009, 8.78], [1.855, 0.55, 1.686], [1.542, 6.68, 1.786], [4.904, 6.151, 5.243], [2.196, 4.339, 4.212], [9.124, 8.008, 5.284], [7.386, 2.2, 0.755], [1.266, 4.48, 5.738], [2.507, 0.439, 4.541], [6.822, 6.625, 1.144], [7.936, 8.153, 8.352], [0.167, 0.158, 6.272], [7.2, 5.419, 3.797], [2.747, 5.319, 1.577], [1.675, 3.861, 2.525], [5.196, 1.238, 3.29], [2.547, 8.133, 2.071], [0.339, 0.678, 0.939], [4.165, 7.303, 6.327], [8.201, 9.053, 4.257], [6.642, 6.857, 2.899]], "H": [[5.853, 5.873, 7.604], [4.698, 0.352, 5.558], [4.164, 2.24, 6.913], [5.881, 3.939, 5.963], [8.179, 5.657, 6.242], [8.555, 3.159, 7.841], [0.638, 7.614, 7.435], [0.098, 4.366, 5.786], [0.012, 4.773, 8.614], [8.187, 7.063, 7.951], [3.206, 6.891, 8.686], [5.742, 2.928, 8.714], [6.61, 8.483, 6.257], [2.707, 0.26, 7.063], [5.237, 4.915, 9.397], [3.212, 2.0, 9.401], [3.832, 4.294, 8.614], [1.227, 1.361, 8.278], [7.953, 3.302, 5.632], [4.678, 8.329, 6.566], [1.549, 3.317, 7.993], [0.53, 8.106, 9.395], [3.321, 8.957, 9.222], [2.382, 4.776, 0.415], [4.619, 0.658, 7.821], [1.009, 5.839, 7.686]]}}, "notes_on_the_results": {"known_limit": "A later test found that the cells of amorphous B₇₈H₂₂ at 1.967 g/cm³ (a packing of 90) have partly unmixed. On average, B is 96% of the atoms in a cell's richer half and 58% in the other, where a random mix would give about 85% and 71%. The means over the cells may therefore depend on their size, and needn't be a uniform film's. "}, "run_times": ["melt and quenches on learned NEPs in LAMMPS, and an anneal on PET-MAD-S 1.6, 6 runs (118 atoms): 4,134 to 8,764 s each on 4 vCPUs (AMD EPYC, Intel Xeon).", "r²SCAN+rVV10 relaxation in VASP, 6 runs (118 atoms): 275 to 1,122 s each on 16 vCPUs (AMD EPYC).", "r²SCAN response to a field in VASP, 3 runs (118 atoms): 437 to 630 s each on 16 vCPUs (AMD EPYC, Intel Xeon).", "r²SCAN+rVV10 force constants in VASP, 2 runs (118 atoms): 513 to 541 s each on 16 vCPUs (AMD EPYC, Intel Xeon).", "r²SCAN+rVV10 elastic constants in VASP, 5 runs (118 atoms): 438 to 604 s each on 16 vCPUs (AMD EPYC, Intel Xeon).", "HSE06 levels in VASP, 4 runs (118 atoms): 40 to 62 s each on 16 vCPUs (AMD EPYC, Intel Xeon).", "r²SCAN optical spectrum in VASP, 4 runs (118 atoms): 149 to 199 s each on 16 vCPUs (AMD EPYC).", "r²SCAN response to a field in VASP, with no result: 1,600 s on 16 vCPUs (AMD EPYC).", "r²SCAN+rVV10 elastic constants in VASP, with no result: 491 s on 16 vCPUs (AMD EPYC).", "r²SCAN+rVV10 force constants in VASP, with no result: 416 s on 16 vCPUs (AMD EPYC)."]}